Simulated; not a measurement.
{"step": "RuO(cymene)* → RuO* + cymene*", "abbreviations": {"cymene": "p-cymene, C10H14"}, "face": "Ru(10-15)", "about": "Part of a network of reactions for the thermal atomic layer deposition of Ru on itself. The slab was cut from the crystal at rev-vdW-DF2's lattice (a = 2.711, c = 4.276 Å), and is 7.2 Å thick, with its lowest 50% of atoms held. It has narrow (0001) terraces, between steps of both close-packed sorts. In rev-vdW-DF2's tests of this slab with Cl, CO and an adatom, a finer k-mesh than the energies' moved an energy of adsorption by up to 0.01 eV (0.6%), a wider cell (where the site was the same) by 0.01 eV (0.6%), and more held layers by 0.13 eV (7.0%), where the percentages are of those energies' mean size.", "method": "Plane-wave PAW DFT in our DFT code. rev-vdW-DF2 made the structures and vibrations, from starts that learned potentials proposed, and r²SCAN+rVV10, optB88-vdW and RPBE are single points on those structures. optB88-vdW is close kin to rev-vdW-DF2, so their agreement shows little, and RPBE has no dispersion, so it binds large fragments too weakly. A star marks what is adsorbed. Each fragment is alone in its cell on a clean face, where a film that grows is crowded and rough. Energies are electronic, with no zero-point energy unless they say so. The slab is Ru100, with its lowest 50 atoms held, in a cell of 1.69 nm² by 25 Å, with a dipole correction. Its k-mesh is 2×2 shifted for structures and 2×2 shifted for energies, which are extrapolated from a Gaussian smearing of 0.2 eV. Each energy had a search for lower electronic states. rev-vdW-DF2's also tested for a magnet, and the other methods have spin only where it found one. Wavenumbers are with the slab held still, so by the reduced mass the stretch of a bond to one of its atoms is too low, by up to about half where that atom is much the lighter. Reactants and products are each at their lowest found, and apart, from runs that aren't among those timed here. Atoms count as bonded within 1.22 times the sum of their covalent radii plus 0.1 Å, and hollows of different stacking aren't told apart.", "search": "The learned potential PET-MAD began 32 scans, and refined the lowest, which it also tried at 24 other places. Another learned potential climbed from 32 copies of the lowest tops. A second search began from a low pose of RuO(cymene)* that DFT had relaxed. DFT tried 5 of the lowest paths, and a lower one may exist. Moves between sites and conformers are taken to be faster than the step. One calculator jumped between all these structures, which is the likely cause of any warning on its trajectory's energy.", "known_errors": ["Against 15 barriers of small molecules on Ru, Rh, Ir and NiAl, derived from measurements (three are those of functionals that match molecular beams, one of them RPBE), the mean absolute error was 0.41 eV (46% of the mean size) in rev-vdW-DF2, 0.50 (55%) in r²SCAN+rVV10, 0.35 (39%) in optB88-vdW and 0.16 (18%) in RPBE. On average rev-vdW-DF2 put the 7 from the gas 0.56 eV (77%) too low, the 5 splittings on the surface 0.29 eV (31%) too low and the 3 recombinations 0.28 eV (22%) too high. In rev-vdW-DF2, 29 differences between them of over 0.2 eV (0.87 on average) were 58% off, and 86% had the right sign. So rev-vdW-DF2 missed our pass mark (0.2 eV and 25%, with differences under 50% off and 85% right in sign). RPBE met it. Trends between faces are barely tested. No measured case had a halogen, a precursor or a large ligand, or was on Mo or a silicide.", "In all 26 whole reactions that were checked against tabulated enthalpies (of metal halides, carbonyls and RuO₄), all four methods put the way from the gaseous precursor to the film too far uphill, by a mean 1.6 to 1.9 eV a molecule (47% to 57% of the mean size). Their spread doesn't show this error, and how it's shared among the steps is unknown.", "A random 162 steps were searched again on PET-MAD alone, about three times as hard and from another seed. In rev-vdW-DF2 its top was over 0.1 eV lower (about 14% of a typical barrier) in 24, and that much higher in 11. Only 10 of the lower ones were converged saddles that lead to the products, and those were at most 0.5 eV lower.", "As a test of the program alone, VASP made r²SCAN+rVV10 single points on the same structures for 1099 steps of smaller fragments without spin. Its barriers differed from our DFT code's by a mean 0.004 eV (0.6% of their mean size), and by at most 0.03."], "outcome": "The top is a saddle that was converged on DFT's forces, with a negative curvature along its mode. DFT relaxations from its two sides gave the structures before and after it. Those could stop at 0.05 eV/Å, so either may be a shelf and no true minimum. The Ru–C distance is already 2.62 Å in the minimum before this saddle, as such a bond is stretched in the reactant too.", "top_above_the_reactants_eV": {"rev-vdW-DF2": 0.15, "r²SCAN+rVV10": 0.19, "optB88-vdW": 0.12, "RPBE": 0.01, "range": "0.18 eV, 153% of their mean size (0.07 eV without RPBE)"}, "reaction_energy_eV": {"rev-vdW-DF2": -0.39, "r²SCAN+rVV10": -0.48, "optB88-vdW": -0.41, "RPBE": -0.44, "range": "0.09 eV, 21% of their mean size (0.09 eV without RPBE)", "signs": "agree"}, "rates": {"about": "By transition-state theory, at kT/h over the highest in free energy of the top and the two sides, with no tunnelling, diffusion or count of equivalent paths. Where two fragments meet, a constant is per site, and is to be multiplied by both coverages. The adsorbate's atoms vibrate harmonically on a rigid slab, with imaginary modes and those under 50 cm⁻¹ raised to that, which understates the entropy of what is loosely bound.", "°C": [200, 300, 400], "forward": {"rev-vdW-DF2_zero_point_change_to_the_top_eV": 0.03, "rev-vdW-DF2_prefactor_over_the_top_at_300_°C_per_s": "3.0e+12", "log10_rate_constant_per_s": {"rev-vdW-DF2": [10.5, 10.9, 11.1], "r²SCAN+rVV10": [10.1, 10.5, 10.8], "optB88-vdW": [10.9, 11.2, 11.4], "RPBE": [12.0, 12.1, 12.2], "range": [1.9, 1.6, 1.4], "range_without_RPBE": [0.8, 0.7, 0.6]}}, "backward": {"rev-vdW-DF2_zero_point_change_to_the_top_eV": -0.03, "rev-vdW-DF2_prefactor_over_the_top_at_300_°C_per_s": "3.3e+12", "log10_rate_constant_per_s": {"rev-vdW-DF2": [7.0, 8.0, 8.7], "r²SCAN+rVV10": [5.6, 6.8, 7.7], "optB88-vdW": [7.2, 8.2, 8.8], "RPBE": [7.9, 8.8, 9.4], "range": [2.3, 2.0, 1.7], "range_without_RPBE": [1.6, 1.4, 1.1]}}}, "in_rev-vdW-DF2": {"apart": {"RuO(cymene)*": "Ru to 5 Ru; C to 1 Ru (×6); O to 2 Ru", "RuO*": "Ru to 5 Ru; O to 2 Ru", "cymene*": "C to 1 Ru (×6); H to 1 Ru"}, "along_the_path": {"before": {"eV_against_the_top_on_the_structures_mesh": -0.13, "parting_Ru1–C9_Å": 2.62, "bonded": "Ru to 5 Ru; C to 1 Ru (×6); O to 2 Ru"}, "top": {"eV_against_the_top_on_the_structures_mesh": 0.0, "parting_Ru1–C9_Å": 3.31, "bonded": "Ru to 5 Ru; C to 1 Ru (×5); H to 1 Ru; O to 2 Ru"}, "after": {"eV_against_the_top_on_the_structures_mesh": -0.06, "parting_Ru1–C9_Å": 3.79, "bonded": "Ru to 5 Ru; C to 1 Ru (×5); H to 1 Ru; O to 2 Ru"}}, "at_the_top": {"bonds_to_the_slab_Å": {"Ru1–Ru(s)": [2.48, 2.49, 2.53, 2.53, 2.65], "C6–Ru(s)": [2.18], "C7–Ru(s)": [2.26], "C11–Ru(s)": [2.15], "H16–Ru(s)": [2.0], "C22–Ru(s)": [2.19], "C24–Ru(s)": [2.33], "O26–Ru(s)": [2.07, 2.08]}, "own_bonds_Å": {"C2–C6": 1.5, "C6–C7": 1.43, "C7–C9": 1.45, "C9–C11": 1.46, "C11–C12": 1.52, "C12–C14": 1.53, "C12–C18": 1.54, "C11–C22": 1.44, "C6–C24": 1.43, "C22–C24": 1.46, "Ru1–O26": 1.99}, "bader_charge_e": -0.92, "bader_charges_e": {"Ru1": 0.24, "C2": 0.02, "C6": -0.07, "C7": -0.1, "C9": -0.12, "C11": -0.09, "C12": 0.09, "C14": -0.01, "C18": 0.03, "C22": -0.11, "C24": -0.09, "O26": -0.87}, "work_function_eV": {"clean": 4.87, "with_it": 4.2}, "d_band_centre_of_the_bonded_atoms_when_clean_eV": -1.42, "largest_move_of_a_slab_atom_Å": 0.16, "wavenumbers_cm-1": "14i 53 70 86 110 150 152 156 185 199 217 226 245 260 265 275 304 315 338 375 387 412 454 507 537 559 566 628 690 705 750 777 828 852 858 886 933 952 966 993 1008 1033 1071 1094 1104 1149 1176 1228 1269 1284 1288 1306 1341 1353 1357 1384 1400 1405 1416 1441 1442 1447 1453 1485 2577 2821 2892 2925 2929 2938 2962 3004 3004 3006 3010 3045 3056 3062", "structure_Å": "Ru1 0.00 0.00 0.52; C2 -5.96 0.15 2.78; H3 -6.98 -0.10 2.47; H4 -5.72 1.19 2.45; H5 -5.93 0.17 3.88; C6 -4.97 -0.84 2.24; C7 -3.59 -0.51 2.02; H8 -3.25 0.51 2.18; C9 -2.60 -1.55 1.87; H10 -1.55 -1.26 2.08; C11 -2.93 -2.95 2.13; C12 -1.95 -3.76 2.97; H13 -0.93 -3.42 2.69; C14 -2.01 -5.27 2.74; H15 -1.57 -5.82 3.58; H16 -1.32 -5.57 1.89; H17 -3.03 -5.66 2.59; C18 -2.18 -3.42 4.45; H19 -3.17 -3.78 4.78; H20 -2.14 -2.34 4.62; H21 -1.41 -3.90 5.08; C22 -4.33 -3.26 2.00; H23 -4.69 -4.26 2.27; C24 -5.31 -2.19 1.94; H25 -6.37 -2.48 1.95; O26 1.53 0.83 1.48; Ru(s) -0.80 1.20 -1.51; Ru(s) 0.57 -1.32 -1.51; Ru(s) -2.10 -1.15 -0.61; Ru(s) 1.20 2.14 -0.09; Ru(s) 2.45 -0.16 -0.09; Ru(s) -4.67 -0.94 0.08; Ru(s) -3.32 -3.39 0.06; Ru(s) -2.00 -5.74 0.01"}}, "notes": ["Whatever has over nine atoms other than H is in a wider cell than the rest. Each energy is taken against its own cell's clean slab."], "run_times": ["a search for a fragment's poses with the learned potential PET-MAD (126 atoms): 1,234 s on 16 vCPUs (AMD EPYC).", "a search for a step's saddles with the learned potential PET-MAD, 2 runs (126 atoms): 1,393 to 2,290 s each on 16 vCPUs (AMD EPYC).", "rev-vdW-DF2 search for a saddle and its ends in our DFT code, with the learned potential PET-MAD choosing the steps, 4 runs (126 atoms): 934 to 4,447 s each on 16 vCPUs (AMD EPYC, Intel Xeon).", "rev-vdW-DF2 relaxation of a slab in our DFT code (100 atoms): 60 s on 16 vCPUs (AMD EPYC).", "rev-vdW-DF2 single point on a slab in our DFT code, with a search for lower electronic states, 3 runs (100 to 126 atoms): 44 to 722 s each on 16 vCPUs (AMD EPYC).", "r²SCAN+rVV10 single point on a slab in our DFT code, with a search for lower electronic states, 2 runs (100 to 126 atoms): 226 to 361 s each on 16 vCPUs (AMD EPYC).", "optB88-vdW single point on a slab in our DFT code, with a search for lower electronic states, 2 runs (100 to 126 atoms): 54 to 89 s each on 16 vCPUs (AMD EPYC, Intel Xeon).", "RPBE single point on a slab in our DFT code, with a search for lower electronic states, 2 runs (100 to 126 atoms): 59 to 164 s each on 16 vCPUs (Intel Xeon).", "searches for saddles and their ends with a learned potential, and not DFT (126 atoms): 32 s on one shared H100.", "rev-vdW-DF2 force constants of an adsorbate by finite differences in our DFT code, 5 runs (126 atoms): 1,278 to 1,717 s each on 16 vCPUs (AMD EPYC, Intel Xeon)."]}